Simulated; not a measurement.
{"formula": "Ca2LaMn2O7", "space_group": "Cmcm", "property": "relaxed structure and formation energy", "method": {"name": "r²SCAN+U (U = 1.7 eV on Mn)", "program": "dft", "known_error": "On oxides and halides with a U in our tests, it missed measured formation enthalpies by 0.03 eV per atom and volumes by 1% on average. Its competing phases and elements may have used any of our builds. Put on one zero, their energies agreed within 0.13 meV per atom in nine of ten, but about one magnetic run in fifty ended in another state."}, "notes": ["A learned potential took the relaxation's first steps, and DFT finished it. No distortion of lower symmetry was looked for, except any that an order of spins or orbitals brings, so the crystal may be unstable against one.", "The hull is built from a list of measured and predicted phases of these elements, in the same method. Most of those were relaxed by a learned potential and then loosely by DFT, which in a few left the potential's cell as it was.", "The energies of the metals with a U, and of O₂, F₂ and Cl₂, each have a shift that is fitted to measured formation enthalpies.", "The states at the Fermi level are averaged over about 0.1 eV.", "A label such as O1 counts that element's sites, in the structure's order.", "The formation energy is relative to fcc Ca, double hcp La, Mn's fitted energy and O₂'s fitted energy.", "r²SCAN+U can choose the wrong magnetic order, or give one to a crystal that really has none."], "caution": "Some of these results are doubtful; see the notes after them.", "structure": {"cell": {"a": 19.097, "b": 5.507, "c": 5.416}, "sites": [["Ca", "8g", 0.1854, 0.2336, 0.25], ["La", "4c", 0, 0.2528, 0.25], ["Mn", "8g", 0.1029, 0.7491, 0.25], ["O", "4c", 0, 0.6973, 0.25], ["O", "8e", 0.0875, 0, 0], ["O", "8e", 0.3914, 0, 0], ["O", "8g", 0.199, 0.8043, 0.25]], "relaxed_in": "r²SCAN+U (U = 1.7 eV on Mn)", "before_relaxation": {"source": "a calculated one from the Open Quantum Materials Database", "space_group": "Cmcm", "cell": {"a": 19.1, "b": 5.509, "c": 5.407}, "sites": [["Ca", "8g", 0.1859, 0.2339, 0.25], ["La", "4c", 0, 0.2526, 0.25], ["Mn", "8g", 0.1032, 0.7489, 0.25], ["O", "4c", 0, 0.6905, 0.25], ["O", "8e", 0.0861, 0, 0], ["O", "8e", 0.3897, 0, 0], ["O", "8g", 0.2002, 0.8093, 0.25]]}}, "values": {"formation_energy_eV_per_atom": -2.882, "energy_above_hull_meV_per_atom": 3, "band_gap_eV": 0.0, "states_at_fermi_level_per_eV_per_atom": 0.05, "unenhanced_sommerfeld_coefficient_mJ_per_K2_per_mol_of_atoms": 0.12, "density_g_per_cm3": 5.14, "volume_Å3_per_atom": 11.87, "magnetic_order": "antiferromagnetic", "kind_of_order_is_decided_in_this_method": false, "net_moment_μB_per_formula_unit": 0.0, "dimensions_of_bonding": 3, "is_polar": false, "nearest_neighbours_Å": {"Mn–O": 1.86, "Ca–O": 2.24, "La–O": 2.45}, "neighbours": {"Ca": "8 O at 2.24 to 2.73 Å [1 more O at 3.15 Å]", "La": "11 O at 2.45 to 2.83 Å [1 more O at 3.06 Å]", "Mn": "6 O at 1.86 to 1.99 Å [MnO₆ octahedron, angles 87 to 93°]", "O1": "2 Mn at 1.99 Å (163° apart) and 3 La (1 at 2.45 and 2 at 2.72 Å)", "O2 and O3": "2 Mn at 1.93 to 1.96 Å (163 to 174° apart), 2 La at 2.56 to 2.83 Å and 2 Ca at 2.48 to 2.64 Å", "O4": "1 Mn at 1.86 Å and 4 Ca (1 at 2.24, 1 at 2.38 and 2 at 2.73 Å)"}, "shortest_distances_of_other_pairs_Å": {"Ca–Mn": 3.1, "La–Mn": 3.35, "Ca–La": 3.54, "Ca–Ca": 3.67, "La–La": 3.84, "Mn–Mn": 3.85}, "lowest_mixture_of_other_formulas": [{"formula": "CaLa2Mn3O9", "space_group": "Pnma", "share_of_atoms": 0.625, "formation_energy_eV_per_atom": -2.878, "structure_is_by_analogy": true}, {"formula": "Ca2MnO4", "space_group": "I4_1/acd", "share_of_atoms": 0.292, "formation_energy_eV_per_atom": -2.784, "structure_is_from": "the Materials Project"}, {"formula": "CaO", "space_group": "Fm-3m", "share_of_atoms": 0.083, "formation_energy_eV_per_atom": -3.293, "structure_is_from": "the Materials Project"}], "energy_above_that_mixture_meV_per_atom": 3}, "notes_on_the_results": {"notes": ["Through its 8 O, Ca shares faces with 2 Ca, 1 La and 3 Mn, edges with 2 Ca and 1 Mn, and corners with 6 Ca, 4 La and 1 Mn. Through its 11 O, La shares faces with 2 Ca, 2 La and 6 Mn, edges with 2 La and 2 Mn, and corners with 8 Ca and 2 La. Through its 6 O, Mn shares faces with 3 Ca and 3 La, edges with 1 Ca and 1 La, and corners with 1 Ca and 5 Mn (Mn–O–Mn 163 to 174°).", "Another structure of this formula, one from the Materials Project in space group I4/mmm, lies 9 meV per atom above the crystal.", "The relaxed crystal is itself among the listed phases, one from OQMD.", "The magnetic order is undecided, since the lowest states are too close to rank with confidence.", "Occupations of the d shells' natural orbitals, out of 1 for each spin, with U = 1.7 eV on Mn: Mn, majority 1.00, 0.99 × 2, 0.72, 0.52 and minority 0.27, 0.22, 0.11 × 2, 0.10.", "The electrons with a U may settle in several states, and this is the lowest that a search found in this cell.", "The crystal comes out as a metal with its U, which suits insulators: a U favours moments, and an order of charges or orbitals that would open a gap can be missed."]}, "run_times": {"relaxation_and_ground_state": ["The learned potential PET-OMat, first guess at the structure, which DFT may not use (24 atoms): 11 s on 4 vCPUs (AMD EPYC).", "r²SCAN+U single point, 4 runs (24 atoms, spin-polarised): from 16 s to 37 s (both of those: 32 k-points) on 4 vCPUs (AMD EPYC), summing to 94 s.", "r²SCAN+U single point, 24 runs (spin-polarised): from 16 s (24 atoms, 100 k-points, light settings) to 2.0 min (96 atoms, 72 k-points, light settings) on 16 vCPUs (AMD EPYC), summing to 12 min.", "r²SCAN+U search for the lowest filling of the orbitals, 2 runs (24 atoms, 15 k-points, spin-polarised, light settings): 20 to 41 s each on 4 vCPUs (AMD EPYC).", "r²SCAN+U relaxation, 2 runs (24 atoms, spin-polarised): 36 s (128 k-points, 6 steps) and 88 s (336 k-points, 5 steps) on 16 vCPUs (AMD EPYC).", "r²SCAN+U single point with band energies (24 atoms, 336 k-points, bands at 149 k-points, spin-polarised): 1.8 min on 16 vCPUs (AMD EPYC).", "Together these used 4.3 vCPU-hours."]}}